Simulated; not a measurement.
{"formula": "Sr2Zn2Sb3", "space_group": "C2/m", "property": "band gap", "method": {"name": "HSE06, without phonons or spin–orbit coupling, but for the values that name the coupling", "program": "dft", "known_error": "In our tests on 27 semiconductors to which it gave under 1 eV, HSE06 missed the measured gap by 0.2 eV on average."}, "notes": ["HSE06's band edges were sought on its k-mesh, at points where the ground state's bands lie at or near their edges, and where its own levels pointed to a narrower gap. So a place that symmetry doesn't fix is usually taken from those bands, and is only rough.", "The change that spin–orbit coupling makes to the gap is from HSE06 made self-consistent with it.", "In our tests on 16 gaps under 4 eV, HSE06 with the coupling was 0.2 eV narrower than measured on average, and it can be 1 eV narrower in an ionic crystal.", "Coordinates of k are in the reciprocal axes of the conventional cell.", "The remaining notes are on the crystal's structure and ground state.", "The ground state's two gaps alone don't show whether spin–orbit coupling has inverted the bands."], "structure": {"cell": {"a": 17.222, "b": 4.567, "c": 12.651, "beta": 126.65}, "sites": [["Sr", "4i", 0.1003, 0, 0.4426], ["Sr", "4i", 0.2384, 0, 0.8426], ["Zn", "4i", 0.0924, 0, 0.154], ["Zn", "4i", 0.4611, 0, 0.1914], ["Sb", "4i", 0.1068, 0, 0.9535], ["Sb", "4i", 0.3453, 0, 0.6989], ["Sb", "4i", 0.4162, 0, 0.3673]], "relaxed_in": "r²SCAN+rVV10", "starting_structure": "a calculated one, made by putting other elements into a structure from the Materials Project or the Crystallography Open Database and relaxing it with the learned potential PET-OMat"}, "values": {"band_gap_eV": 0.39, "gap_type": "indirect", "valence_top_at": "near k = (0.34, 0, 0.23)", "conduction_bottom_at": "near k = (0.62, 0, 0.03)", "least_direct_gap_eV": 0.43, "least_direct_gap_at": "near k = (0.47, 0, 0.09)", "band_gap_with_spin_orbit_eV": 0.3, "least_direct_gap_with_spin_orbit_eV": 0.37}, "ground_state": {"method": "r²SCAN+rVV10", "program": "dft", "energy_above_hull_meV_per_atom": 0, "band_gap_eV": 0.11, "band_gap_with_spin_orbit_eV": 0.05, "magnetic_order": "none"}, "notes_on_the_results": {"notes": ["At their nearest, the two edges' k-points lie 0.11 Å⁻¹ apart."]}, "run_times": {"this_property": ["HSE06 single point with band energies, 4 runs (14 atoms, 48 k-points): from 33 s (bands at 10 k-points) to 81 s (bands at 5 k-points) on 32 vCPUs, summing to 3.1 min.", "HSE06 single point with band energies, 4 runs (14 atoms, 16 k-points): from 20 s (bands at 5 k-points) to 56 s (bands at 11 k-points) on 16 vCPUs, summing to 2.7 min.", "HSE06 single point with band energies, 4 runs (14 atoms, 24 k-points): from 22 s (bands at 5 k-points) to 30 s (bands at 10 k-points) on 16 vCPUs (AMD EPYC), summing to 1.8 min.", "HSE06+SOC single point with band energies, 6 runs (14 atoms, 24 k-points): from 2.9 min (bands at 5 k-points) to 7.8 min (bands at 10 k-points) on 16 vCPUs (AMD EPYC), summing to 30 min.", "Together these used 11 vCPU-hours."]}}